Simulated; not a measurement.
{"formula": "ScRuAl", "space_group": "Imma", "property": "magnetic ground state among collinear orders", "method": {"name": "r²SCAN", "program": "dft", "known_error": "On metals with no moment on V to Ni or in an f shell in our tests, it told rightly whether a magnet has a net moment or is an antiferromagnet in 4 of 7, gave moments to 7 of 18 that have no magnetic order, and made weak magnets' moments several times too large. Its competing phases and elements may have used any of our builds. Put on one zero, their energies agreed within 0.13 meV per atom in nine of ten, but about one magnetic run in fifty ended in another state."}, "notes": ["The moments are spins alone, and a site's is that within a sphere whose radius is about 0.4 of its atom's shortest bond."], "caution": "Some of these results are doubtful; see the notes after them.", "structure": {"cell": {"a": 5.321, "b": 5.544, "c": 6.761}, "sites": [["Sc", "4e", 0, 0.25, 0.6454], ["Ru", "4a", 0, 0, 0], ["Al", "4c", 0.25, 0.25, 0.25]], "relaxed_in": "r²SCAN", "starting_structure": "a calculated one from the Alexandria database"}, "values": {"magnetic_order": "antiferromagnetic", "kind_of_order_is_decided_in_this_method": false, "net_moment_μB_per_formula_unit": 0.0, "site_moments_μB": {"Ru": [0.25, -0.25]}, "list_of_orders": [{"order": "the ground state's order (spins opposed in all of the Ru–Ru pairs at 4.30 Å)", "energy_meV_per_magnetic_atom": -2.6}, {"order": "spins opposed in half of the Ru–Ru pairs at 4.30 Å", "energy_meV_per_magnetic_atom": -0.3}, {"order": "parallel spins", "energy_meV_per_magnetic_atom": 0}, {"order": "no moments", "energy_meV_per_magnetic_atom": 5.2}]}, "ground_state": {"method": "r²SCAN", "program": "dft", "energy_above_hull_meV_per_atom": 42}, "notes_on_the_results": {"notes": ["By their coarse meshes of k-points, the list's energies can be several meV off.", "Another structure of this formula, one from OQMD in space group I4mm, lies 39 meV per atom below the crystal.", "The magnetic order is undecided, since the lowest states are too close to rank with confidence. The values are for one of them. Spins are parallel out to 2.77 Å, and opposed in all of the Ru–Ru pairs at 4.30 Å and in all at 5.12 Å. The spins form alternating (001) layers, 3.4 Å apart. DFT often gives a metal weak moments that the real one lacks, so this one's may not be real.", "This is the lowest state found from eight collinear starts. The list's distances and energies, per Ru, are from rougher runs with fewer k-points, on the structure relaxed from parallel spins. With the two compared states relaxed and with the full k-points, this state lies 2.8 meV per Ru below parallel spins."]}}